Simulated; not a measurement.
{"formula": "Ag2InGaTe2Se2", "space_group": "C2", "property": "large polarons", "method": {"name": "r²SCAN+rVV10, by Fröhlich's model and Feynman's solution of it, from the band masses, the Born charges and the vibrations at Γ, with the response to a field in r²SCAN", "program": "dft", "known_error": "In our tests on six simple semiconductors and halides, the electrons' coupling lay within 20% of the value that follows from measurements in five (listed by Devreese, arXiv:cond-mat/0004497) and was half of it in CuCl (whose measured phonon we took from memory), and holes, edges of d or f bands and compounds of Pb, Bi or Po weren't tested."}, "notes": ["Spin–orbit coupling is left out. Where an edge is made of the levels of In or Te or Se, other than s levels, it can change that carrier's mass severalfold, and the other values change with the mass.", "Masses are in electron masses, at the polar phonons' energy from each band edge, and α is the Fröhlich coupling. The model leaves out short-range forces, which can trap a carrier whatever its α.", "The remaining notes are on the crystal's structure and ground state.", "r²SCAN+rVV10 puts Cu's and Ag's filled d levels too high, so such a compound's gap is typically 0.6 to 1.1 eV too narrow, and can close.", "With spin–orbit coupling a gap in r²SCAN+rVV10 is usually too narrow, so it needn't be nearer the real one than the gap without."], "caution": "Some of these results are doubtful; see the notes after them.", "structure": {"cell": {"a": 8.83, "b": 11.851, "c": 6.151, "beta": 134.28}, "sites": [["Ag", "2a", 0, 0, 0], ["Ag", "2b", 0, 0.7795, 0.5], ["In", "2a", 0, 0.5123, 0], ["Ga", "2b", 0, 0.2735, 0.5], ["Te", "4c", 0.2356, 0.1477, 0.4864], ["Se", "4c", 0.225, 0.3864, 0.9617]], "relaxed_in": "r²SCAN+rVV10", "starting_structure": "a calculated one from the Materials Project"}, "values": {"electron_frohlich_coupling": 0.189, "electron_polaron_binding_meV": 4.1, "electron_polaron_mass_m_e": 0.082, "hole_frohlich_coupling": 0.491, "hole_polaron_binding_meV": 11, "hole_polaron_mass_m_e": 0.57, "mean_longitudinal_polar_phonon_meV": 22}, "ground_state": {"method": "r²SCAN+rVV10", "program": "dft", "energy_above_hull_meV_per_atom": 24, "magnetic_order": "none"}, "notes_on_the_results": {"notes": ["ε∞ is 8.92 and ε₀ is 11.6, and 1/ε∞ − 1/ε₀, as a mean over directions, is 0.0263. The longitudinal polar modes that screen most lie between 15 and 30 meV.", "Electrons, at Γ: the conductivity mass is 0.079, and α uses ⟨√m⟩² = 0.077. Summed over the polar modes, α is 0.19, and with a mean phonon of 22 meV the length √(ħ/2mω) is 47.9 Å. The polaron is bound by 4.1 meV, and its mass is 0.082.", "Holes, at Γ: the conductivity mass is 0.52, and α uses ⟨√m⟩² = 0.52, over 2 bands. Summed over the polar modes, α is 0.49, and with a mean phonon of 22 meV the length √(ħ/2mω) is 18.5 Å. The polaron is bound by 10.6 meV, and its mass is 0.57. By direction and band, the masses run from about 0.070 to 2.4 or more, so one mass stands for them only roughly.", "Each band within 0.12 eV of an edge is calculated out to 0.4 Å⁻¹ from it, and interpolated smoothly between the calculated directions. The conductivity mass is from the carriers' mean squared speed in those bands, by Boltzmann's weights. Their kT is set to two fifths of the phonons' energy, so that a parabolic band's current would be carried at that energy.", "For the coupling and the range of masses, a band is taken as a parabola in each direction, which understates α and the polaron's mass where it flattens further out. Where it doesn't reach the phonons' energy, the parabola is fitted where it comes nearest to that, and is rough. In the coupling, a split-off band counts by its Boltzmann factor at 300 K, or is left out if it's over 0.04 eV away and flat in some direction. A polaron's mass is the conductivity mass times the factor that Feynman's whole solution gives for the ellipsoid that best fits its band.", "The lowest vibration at Γ, at 17 cm⁻¹, is too near zero to tell whether the crystal would distort.", "With so narrow a calculated gap, ε∞ and a light band's mass can be far off, and the polarons' values with them."]}, "run_times": {"this_property": ["r²SCAN+rVV10 finite-difference Γ-point phonons with their ground state (8 atoms, 180 k-points): 11 s on one H100 GPU.", "r²SCAN DFPT permittivity and Born charges with their ground state (8 atoms, 180 k-points, further k-points of its own for the field's response): 3.7 min on 16 vCPUs (AMD EPYC).", "r²SCAN+rVV10 single point with band energies (8 atoms, 96 k-points, bands at 105 k-points): 14 s on 16 vCPUs (AMD EPYC).", "r²SCAN+rVV10 single point with band energies (8 atoms, 96 k-points, bands at 169 k-points): 2.4 min on 4 vCPUs (Intel Xeon).", "Together these used 72 vCPU-minutes and 11 s of an H100."]}}